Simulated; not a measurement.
{"formula": "Sc2Pt9In", "space_group": "P4/mmm", "property": "plasma frequency and Fermi velocity", "method": {"name": "r²SCAN", "program": "The DFT code and BoltzTraP2 26.3.1", "known_error": "In our tests on 28 metals, its plasma frequencies missed the measured ones by 13% in the median and were mostly too high, most of all in the magnets Fe and FeSn, at 1.7 and 2.6 times the measured."}, "notes": ["BoltzTraP2 interpolated the bands from 702 irreducible k-points. The sums over the Fermi surface are at 300 K, without spin–orbit coupling. The plasma frequency is Drude's, unscreened. All electrons are taken to have one mean free path λ, which isn't calculated. Correlations that make electrons heavier are left out."], "values": {"plasma_frequency_eV": 4.2, "rms_fermi_velocity_1e5_m_per_s": 3.78, "resistivity_times_mean_free_path_1e-16_ohm_m2": 11.7, "lowest_plasma_frequency_eV": 3.86, "highest_plasma_frequency_eV": 4.36, "resistivity_times_mean_free_path_along_best_axis_1e-16_ohm_m2": 10.7, "resistivity_times_mean_free_path_along_worst_axis_1e-16_ohm_m2": 14.5}, "structure": {"cell": {"a": 3.989, "c": 11.984}, "sites": [["Sc", "2g", 0, 0, 0.3335], ["Pt", "1c", 0.5, 0.5, 0], ["Pt", "2e", 0, 0.5, 0.5], ["Pt", "2h", 0.5, 0.5, 0.3345], ["Pt", "4i", 0, 0.5, 0.1704], ["In", "1a", 0, 0, 0]], "relaxed_in": "r²SCAN", "starting_structure": "a calculated one from the Alexandria database"}, "ground_state": {"method": "r²SCAN", "program": "dft", "energy_above_hull_meV_per_atom": 3, "magnetic_order": "none"}, "notes_on_the_results": {"notes": ["The plasma frequency is 4.36 eV in the ab plane and 3.86 along c, with a root mean square of 4.20. On their own k-mesh, these sums have 0.75 states per eV and atom at the Fermi level.", "The resistivity times λ is 10.7 × 10⁻¹⁶ Ω m² in the ab plane and 14.5 along c, with a harmonic mean of 11.7."]}, "run_times": {"this_property": ["r²SCAN single point with band energies (12 atoms, 256 k-points, bands at 50 k-points): 22 s on 4 vCPUs (AMD EPYC).", "r²SCAN single point with band energies, 6 runs (12 atoms, 256 k-points): from 9 s (bands at 126 k-points) to 25 s (bands at 702 k-points) on 16 vCPUs (AMD EPYC), summing to 2.0 min.", "BoltzTraP2, band interpolation and Boltzmann transport, 4 runs (12 atoms): from 5 s (10 bands, 270 irreducible k-points) to 9 s (10 bands, 702 irreducible k-points) on 4 vCPUs (Intel Xeon), summing to 27 s.", "Together these used 35 vCPU-minutes."]}}